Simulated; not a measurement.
{"formula": "InAl7N8", "space_group": "Cm", "property": "point defect", "of": {"defect": "Ni on In's site"}, "method": {"name": "HSE06 supercell at one k-point, with the atoms relaxed from where r²SCAN left them after a search in PBEsol, and corrected for its size, with r²SCAN's changes of energy in a larger supercell of 128 atoms", "program": "VASP 6.6.1, with our DFT code for the band gap and the permittivities, and pydefect 0.10.1 for the correction", "known_error": "Twelve levels of V to Ni in five semiconductors, none an oxide or halide, lay 0.2 eV too near the valence band on average and up to 0.75; those tests had no larger supercell and no relaxation in the hybrid."}, "notes": ["Charges from +3 to −3 were calculated, in a supercell of 64 atoms whose images lie 9.8 Å apart. There, at one mean-value k-point, away from Γ, VASP relaxed 45 defect structures with PBEsol, and then, with r²SCAN, the best at each charge that the defect held. A relaxation stops, often at its first step in the second functional, once it is predicted to gain under 4 meV more in the first or 8 meV in the second, and that gain is counted. One that runs out of steps may have up to 50 meV left. The size correction (after Kumagai and Oba) uses a static permittivity of 8.2 to 9.5 by axis.", "Where Ni has a partly filled d or f shell, its levels are less sure, since its starting structures and spins are r²SCAN's, and a hybrid too can misplace such a shell.", "Only the nearest neighbours are listed, so longer bonds may be left out.", "The remaining notes are on the crystal's structure and ground state.", "The gap in r²SCAN is typically 20 to 30% too narrow, by our tests."], "caution": "Some of these results are doubtful; see the notes after them.", "values": {"host_band_gap_eV": 4.55, "stable_charges": [1, 0, -1], "transition_levels": [{"charges": "+1/0", "above_valence_band_eV": 0.16, "below_conduction_band_eV": 4.39}, {"charges": "0/-1", "above_valence_band_eV": 2.27, "below_conduction_band_eV": 2.28}], "capture_of_a_carrier": {"charge_before": 0, "captures": "electron", "zero_phonon_line_eV": 2.28, "relaxation_energy_eV": 0.63, "mean_phonon_energy_meV": 88, "huang_rhys_factor": 7.2, "classical_barrier_to_nonradiative_capture_eV": 1.08, "emission_peak_if_radiative_eV": 1.65, "emission_width_at_300_K_eV": 0.57}}, "structure": {"cell": {"a": 10.17, "b": 6.314, "c": 7.463, "beta": 132.77}, "sites": [["In", "2a", 0, 0, 0], ["Al", "2a", 0.0872, 0, 0.6678], ["Al", "2a", 0.5007, 0, 0.0077], ["Al", "2a", 0.5767, 0, 0.6676], ["Al", "4b", 0.2497, 0.2528, 0.5039], ["Al", "4b", 0.3372, 0.2498, 0.1753], ["N", "2a", 0.2086, 0, 0.0022], ["N", "2a", 0.277, 0, 0.6696], ["N", "2a", 0.6919, 0, 0.0059], ["N", "2a", 0.7505, 0, 0.6437], ["N", "4b", 0.0273, 0.2674, 0.1858], ["N", "4b", 0.4389, 0.2528, 0.5055]], "relaxed_in": "r²SCAN", "starting_structure": "an ordered model of a disordered alloy, made by putting other elements into a structure from the Materials Project or the Crystallography Open Database and relaxing it with the learned potential PET-OMat"}, "ground_state": {"method": "r²SCAN", "program": "our DFT code", "energy_above_hull_meV_per_atom": 46, "magnetic_order": "none"}, "notes_on_the_results": {"notes": ["VASP then relaxed the perfect cell and seven of the defect's structures in HSE06, on the same lattice. The perfect cell's atoms moved by up to 0.01 Å, which gained 0.01 eV, and the defect's structures were given the same moves beforehand. The valence-band top is the perfect cell's highest level, moved by r²SCAN's step from its k-point to the true top. The gap of 4.55 eV is HSE06's by our DFT code on r²SCAN's structure, plus the 0.02 eV by which relaxing widened it at the cell's k-point.", "With r²SCAN, VASP also relaxed the states that are stable or nearly so in a larger supercell, of 128 atoms whose images lie 12.0 Å apart, and corrected them likewise. That changed their energies by +0.08 eV at +3, +0.19 eV at +2, +0.08 eV at +1, +0.03 eV at 0, +0.07 eV at −1 and −0.01 eV at −2. HSE06 wasn't run in that cell, and its energies at those charges are given the same changes. A still larger cell might move a level by up to as much again, either way.", "As the Fermi level rises through the gap, the defect's charge goes from +1 to 0, then −1. (+1/0) lies 0.16 eV above the valence-band top and 4.39 eV below the conduction-band bottom. (0/−1) lies 2.27 eV above the valence-band top and 2.28 eV below the conduction-band bottom.", "Counting from the valence-band top, the study from r²SCAN's energies, in HSE06's gap of 4.53 eV on r²SCAN's structure, has (+2/+1) at 0.12 eV; (+1/0) at 0.70 eV; (0/−1) at 2.73 eV.", "At a charge of −1, with two unpaired electrons and 89% of the atoms' spin on one Ni, it has 4 N at 2.00 to 2.03 Å, where In had 4 N at 2.07 to 2.10 Å. At a charge of 0, with three unpaired electrons and 72% of the atoms' spin on one Ni, it has 4 N at 1.92 to 1.95 Å, where In had 4 N at 2.07 to 2.10 Å. At a charge of +1, with two unpaired electrons and 71% of the atoms' spin on one Ni, it has 4 N at 1.88 to 1.92 Å, where In had 4 N at 2.07 to 2.10 Å.", "The defect's own relaxation in HSE06 gained 0.03 eV at +3, 0.01 eV at +2, 0.02 eV at +1, 0.01 eV at 0, 0.01 eV at −1, 0.03 eV at −2 and 0.02 eV at −3.", "At a charge of 0 the defect can capture an electron from the conduction-band bottom, which frees 2.28 eV. The atoms then move, by 0.9 amu^½ Å in mass-weighted distance, and give 0.63 eV to phonons, so the emission peaks at 1.65 eV. Of that relaxation, 0.23 eV is the correction for the cell's size, mostly for the ions' polarisation beyond it. The motion and its forces are only those within the cell. By the forces that set off that motion, the phonons' mean energy is 88 meV, and so the Huang–Rhys factor is 7.2. That makes the band 0.55 eV wide at half its height in the cold, and 0.57 eV at 300 K. The two states' parabolas cross 1.1 eV up, which is the classical barrier to capture without light. Any error in HSE06's gap passes into these energies. Stiff modes rule the phonons' mean energy, so the Huang–Rhys factor is a lower bound. This isn't the light of a transition within Ni's own d or f shells, which wasn't calculated. In our one test, HSE06 put the emission of C in GaN 0.6 eV too low.", "HSE06 often makes so wide a gap too narrow, by a few tenths of an eV or, in the widest, by over 2 eV, so levels may lie further from one edge or both than is given, and one just inside the true gap may be missed."]}, "run_times": {"this_property": ["Our DFT code, r²SCAN single point (16 atoms, 63 k-points): 10 s on 4 vCPUs (AMD EPYC).", "Our DFT code, HSE06 single point (16 atoms, 32 k-points): 27 s on 16 vCPUs (AMD EPYC).", "Our DFT code, r²SCAN single point with band energies (16 atoms, 108 k-points, bands at 4 k-points): 10 s on 4 vCPUs (AMD EPYC).", "Our DFT code, r²SCAN DFPT Γ-point phonons, permittivity and Born charges with their ground state (16 atoms, 63 k-points, 63-point k-mesh for the density and further k-points of its own for the field's response): 34 s on 16 vCPUs (Intel Xeon).", "pydefect, finite-size charge corrections, 61 runs: 1 to 3 s each on 4 vCPUs, summing to 2.5 min.", "Its runs, timed or not, include those on the perfect crystal, and the semilocal search for the defect's structures."]}}